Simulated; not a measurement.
{"material": "Rh₂Sb on Si(111)", "family": "metallic compounds on silicon and germanium", "design": {"semiconductor": "Si", "face": "(111)", "contact": "Rh2Sb"}, "name": "Rh₂Sb on Si(111)", "semiconductor": "Si", "semiconductor_face": "(111)", "contact": "Rh2Sb", "contact_structure": "relaxed from COD 7222905", "contact_space_group": "Pnma", "spin": "none, so any magnetic order is left out", "terminating_element": null, "segregated_element": null, "method": "Periodic cells of alternating semiconductor and contact, each with two interfaces and its own orientation of the contact, which takes the strain. The learned potential PET-MAD chose each cell's endings and arrangement. Our DFT code then relaxed all but the semiconductor's middle in r²SCAN (PAW, 480 eV). A barrier joins r²SCAN's Fermi level to the bulk's HSE06 band edges through the electrostatic potential in that middle, with spin–orbit coupling in the valence edge. It and the interface energy are means of the cell's two interfaces. The interface energy is against the bulk semiconductor and the strained contact, whose strain energy is the learned potential's, at the chemical potentials given, which are in the middle of any range that is left free, and against the pure element for any added atoms. That with no reservoir has each cell at the potentials that favour it least, of those that the two crystals allow. A relaxation has settled once its forces are under 0.12 eV/Å and the next step promises under 0.03 eV, or once they are under 0.35 eV/Å and two steps have gained under 0.03 eV.", "check_against_measurements": {"summary": "This method failed its comparison with measurements on such contacts. Against published barriers of 12 compound contacts on Si and Ge, half of them sputtered nitrides and most with one reading, it was 0.30 eV off (root mean square). The difference between two contacts was 0.36 eV off, which is worse than the 0.26 eV of predicting none, and had the right sign in only 7 of 18 pairs that differ by 0.2 eV or more. Three of the nitrides, including the worst miss, had an amorphous layer at the interface, which the calculation lacks, but it fails without them too. SiGe and interface energies are unchecked. So these values are this method's, and aren't known to be a real contact's.", "properties": {}}, "notes": ["every interface is clean and at 0 K; the search lets the outer 3 to 4 Å of each crystal mix, which for a reactive metal can take up most or all of the contact, as that may be only 11 Å thick", "the search is short and can miss the lowest arrangement, and the barriers have no image lowering or band bending", "the k-mesh is shifted to leave out the zone's centre, so states at a band's very edge aren't sampled; a negative barrier means that the Fermi level lies in the band, and its size is rough", "VASP supplied the band edges' small steps from the k-mesh to the true extrema, and the spin–orbit shift"], "caution": "Some of these results are doubtful; see the notes after them.", "electron_barrier_eV": 0.51, "hole_barrier_eV": 0.61, "hse06_band_gap_eV": 1.12, "interface_energy_J_per_m2": -0.79, "interface_energy_with_no_reservoir_J_per_m2": -0.55, "values_are": "means over the cells", "cells_without_a_result": 0, "barrier_standard_error_eV": 0.14, "barrier_standard_error_is": "from the 0.14 eV by which such a contact's cells usually scatter", "chemical_potentials_against_the_elements_eV": {"Si": 0.0, "Rh": -0.28, "Sb": -0.55}, "cells": [{"contact_face": "(100)", "contact_strains_percent": [6.5, -3.5], "area_angstrom2": 102.5, "formula": "Rh71Sb30Si124", "electron_barrier_eV": 0.51, "hole_barrier_eV": 0.61, "interface_energy_J_per_m2": -0.79, "depth_of_the_deepest_atom_whose_bonding_differs_from_the_bulks_angstrom": 4.0, "k_mesh": [4, 2, 1], "largest_force_eV_per_angstrom": 0.107, "relaxation_settled": true, "thickest_mixed_layer_angstrom": 4.6, "contact_atoms": 101, "contact_atoms_over_3.6_angstrom_from_the_semiconductors": 51, "structure_from_the_learned_potential": {"lattice_angstrom": [[7.693, 0.0, 0.0], [0.0, 13.324, 0.0], [1.268, -1.338, 39.357]], "species": ["Rh", "Rh", "Rh", "Rh", "Sb", "Sb", "Rh", "Sb", "Sb", "Rh", "Rh", "Sb", "Sb", "Rh", "Si", "Si", "Rh", "Rh", "Rh", "Rh", "Rh", "Rh", "Si", "Rh", "Rh", "Si", "Si", "Si", "Si", "Si", "Si", "Si", "Si", "Si", "Rh", "Rh", "Rh", "Rh", "Si", "Si", "Si", "Si", "Si", "Si", "Si", "Si", "Si", "Si", "Si", "Si", "Si", "Si", "Si", "Si", "Si", "Si", "Si", "Si", "Si", "Si", "Si", "Si", "Si", "Si", "Si", "Si", "Si", "Si", "Si", "Si", "Si", "Si", "Si", "Si", "Si", "Si", "Si", "Si", "Si", "Si", "Si", "Si", "Si", "Si", "Si", "Si", "Si", "Si", "Si", "Si", "Si", "Si", "Si", "Si", "Si", "Si", "Si", "Si", "Si", "Si", "Si", "Si", "Si", "Si", "Si", "Si", "Si", "Si", "Si", "Si", "Si", "Si", "Si", "Si", "Si", "Si", "Si", "Si", "Si", "Si", "Si", "Si", "Si", "Si", "Si", "Si", "Si", "Si", "Si", "Si", "Si", "Si", "Si", "Si", "Rh", "Rh", "Rh", "Si", "Si", "Si", "Si", "Rh", "Si", "Si", "Si", "Si", "Rh", "Si", "Rh", "Rh", "Rh", "Si", "Si", "Si", "Rh", "Rh", "Si", "Rh", "Rh", "Sb", "Si", "Si", "Rh", "Rh", "Sb", "Sb", "Sb", "Sb", "Sb", "Si", "Rh", "Rh", "Rh", "Rh", "Rh", "Rh", "Rh", "Rh", "Rh", "Rh", "Sb", "Sb", "Sb", "Sb", "Sb", "Sb", "Rh", "Rh", "Rh", "Rh", "Rh", "Rh", "Rh", "Rh", "Rh", "Rh", "Rh", "Rh", "Sb", "Sb", "Sb", "Sb", "Sb", "Sb", "Rh", "Rh", "Rh", "Rh", "Rh", "Rh", "Rh", "Rh", "Rh", "Rh", "Rh", "Rh", "Sb", "Sb", "Sb", "Sb", "Sb", "Sb", "Rh", "Rh", "Rh"], "cartesian_positions_angstrom": [[4.627, 6.55, -15.289], [4.563, 1.867, -14.744], [1.352, 12.545, -14.882], [1.946, 3.472, -14.29], [3.889, 12.718, -14.08], [3.522, 8.15, -13.608], [6.815, 3.157, -13.661], [4.313, 4.4, -13.845], [6.832, 6.809, -13.68], [2.132, 10.261, -13.609], [1.702, 6.206, -13.672], [7.34, 10.803, -13.64], [0.88, 1.275, -13.438], [4.877, 10.443, -13.177], [5.542, 1.627, -12.467], [0.548, 4.476, -12.361], [0.538, 8.422, -12.069], [3.18, 1.696, -11.945], [5.391, 8.045, -11.77], [1.187, 12.499, -11.803], [5.858, 5.166, -11.767], [5.082, 12.778, -11.634], [3.159, 11.122, -11.667], [2.927, 4.62, -11.612], [6.924, 2.771, -10.724], [1.894, 6.742, -11.261], [5.262, 10.16, -10.784], [4.613, 3.261, -10.73], [7.123, 0.441, -10.692], [7.118, 6.841, -10.661], [0.896, 10.33, -10.795], [4.176, 6.486, -10.547], [3.109, 13.293, -10.482], [1.654, 2.822, -10.503], [2.951, 9.099, -10.564], [0.686, 5.054, -9.89], [6.884, 11.588, -9.776], [7.087, 8.834, -9.475], [5.784, 3.136, -8.472], [2.096, 9.779, -8.393], [0.138, 6.735, -8.24], [3.632, 13.31, -8.204], [7.559, 0.022, -8.212], [4.002, 6.547, -8.22], [1.931, 3.363, -8.218], [5.74, 10.205, -8.102], [7.598, 4.398, -7.538], [0.195, 11.046, -7.53], [5.836, 7.789, -7.484], [1.767, 1.143, -7.437], [5.62, 1.041, -7.442], [2.1, 7.672, -7.415], [3.944, 4.335, -7.478], [3.742, 11.119, -7.415], [5.77, 7.773, -5.104], [1.923, 7.773, -5.104], [0.0, 11.104, -5.104], [5.77, 1.11, -5.104], [3.846, 11.104, -5.104], [1.923, 1.11, -5.104], [0.0, 4.442, -5.104], [3.846, 4.442, -5.104], [0.0, 8.883, -4.318], [3.846, 8.883, -4.318], [1.923, 12.214, -4.318], [0.0, 2.221, -4.318], [5.77, 12.214, -4.318], [3.846, 2.221, -4.318], [1.923, 5.552, -4.318], [5.77, 5.552, -4.318], [0.0, 8.883, -1.963], [3.846, 8.883, -1.963], [1.923, 12.214, -1.963], [0.0, 2.221, -1.963], [5.77, 12.214, -1.963], [3.846, 2.221, -1.963], [1.923, 5.552, -1.963], [5.77, 5.552, -1.963], [1.923, 9.993, -1.178], [5.77, 9.993, -1.178], [3.846, 13.324, -1.178], [1.923, 3.331, -1.178], [0.0, 0.0, -1.178], [5.77, 3.331, -1.178], [3.846, 6.662, -1.178], [0.0, 6.662, -1.178], [1.923, 9.993, 1.178], [5.77, 9.993, 1.178], [3.846, 13.324, 1.178], [1.923, 3.331, 1.178], [7.693, 13.324, 1.178], [5.77, 3.331, 1.178], [3.846, 6.662, 1.178], [7.693, 6.662, 1.178], [3.846, 11.104, 1.963], [0.0, 11.104, 1.963], [5.77, 1.11, 1.963], [3.846, 4.442, 1.963], [1.923, 1.11, 1.963], [0.0, 4.442, 1.963], [5.77, 7.773, 1.963], [1.923, 7.773, 1.963], [3.846, 11.104, 4.318], [7.693, 11.104, 4.318], [5.77, 1.11, 4.318], [3.846, 4.442, 4.318], [1.923, 1.11, 4.318], [7.693, 4.442, 4.318], [5.77, 7.773, 4.318], [1.923, 7.773, 4.318], [5.77, 12.214, 5.104], [1.923, 12.214, 5.104], [0.0, 2.221, 5.104], [5.77, 5.552, 5.104], [3.846, 2.221, 5.104], [1.923, 5.552, 5.104], [0.0, 8.883, 5.104], [3.846, 8.883, 5.104], [7.646, 2.193, 7.424], [3.893, 2.253, 7.445], [5.734, 12.231, 7.458], [3.881, 8.921, 7.446], [0.021, 8.915, 7.444], [1.897, 12.191, 7.489], [5.787, 5.433, 7.471], [1.838, 5.537, 7.572], [7.66, 13.324, 8.222], [3.792, 0.029, 8.237], [3.863, 6.617, 8.135], [1.882, 3.254, 8.2], [5.848, 10.037, 8.315], [1.956, 9.985, 8.288], [7.56, 6.752, 8.325], [5.8, 3.244, 8.422], [3.052, 2.178, 10.008], [4.372, 8.52, 9.822], [1.726, 6.473, 10.053], [4.608, 0.27, 10.429], [7.053, 0.347, 10.467], [6.507, 7.293, 10.42], [4.196, 6.276, 10.466], [5.738, 2.405, 10.613], [1.824, 4.119, 10.648], [1.995, 10.052, 10.672], [6.148, 10.058, 10.739], [1.76, 0.851, 11.379], [0.837, 11.961, 11.426], [7.522, 3.406, 11.622], [0.322, 8.582, 11.732], [5.899, 5.188, 11.606], [5.731, 12.187, 11.89], [4.016, 3.454, 11.835], [0.39, 6.11, 11.994], [2.788, 7.969, 11.827], [4.021, 9.998, 12.083], [2.937, 5.542, 12.332], [3.054, 12.101, 12.355], [3.891, 1.035, 12.595], [7.511, 1.259, 12.712], [6.016, 8.992, 13.447], [1.85, 1.624, 13.922], [5.064, 12.695, 14.167], [3.717, 7.934, 14.045], [3.425, 3.452, 14.136], [5.069, 5.696, 14.098], [0.369, 12.036, 13.976], [5.777, 2.33, 14.446], [1.207, 4.826, 14.5], [1.176, 8.502, 14.431], [3.511, 10.469, 14.343], [2.788, 12.887, 14.726], [6.662, 13.462, 15.619], [6.637, 4.45, 15.751], [6.734, 9.029, 15.865], [2.258, 2.049, 16.161], [2.09, 6.676, 16.04], [1.713, 10.652, 15.844], [4.998, 2.359, 17.022], [4.878, 6.825, 16.706], [4.725, 11.259, 16.179], [7.591, 2.18, 17.206], [7.431, 6.708, 17.141], [7.183, 11.216, 17.248], [3.659, 13.411, 17.338], [3.639, 4.532, 17.196], [3.58, 9.018, 17.229], [1.117, 13.192, 17.701], [1.113, 4.449, 17.646], [1.052, 8.871, 17.828], [6.018, 13.426, 18.51], [6.034, 4.652, 18.524], [5.888, 9.182, 18.505], [2.747, 2.378, 18.886], [2.64, 6.679, 18.762], [2.788, 11.137, 18.701], [7.698, 2.549, 19.776], [7.609, 6.997, 19.768], [7.66, 11.44, 19.852], [5.159, 2.392, 19.979], [5.059, 6.8, 19.655], [5.055, 11.242, 20.014], [1.28, 13.644, 20.281], [1.262, 4.742, 20.267], [1.216, 9.2, 20.342], [3.838, 13.495, 20.387], [3.831, 4.582, 20.449], [3.752, 8.937, 20.38], [6.595, 13.728, 21.46], [6.549, 4.785, 21.323], [6.448, 9.285, 21.391], [2.24, 2.467, 21.726], [2.155, 6.874, 21.57], [2.301, 11.377, 21.599], [5.047, 2.791, 22.639], [4.855, 7.011, 22.202], [4.938, 11.598, 22.664], [7.597, 2.34, 22.989], [7.421, 7.01, 22.69], [7.541, 11.385, 22.688], [3.713, 13.86, 22.974], [3.488, 4.864, 23.029], [3.788, 9.195, 23.023], [1.194, 13.447, 23.4], [0.944, 4.687, 23.26], [1.147, 9.15, 23.118]]}, "structure_relaxed_in_r2scan": {"lattice_angstrom": [[7.693, 0.0, 0.0], [0.0, 13.324, 0.0], [1.434, -1.297, 39.456]], "species": ["Rh", "Rh", "Rh", "Rh", "Sb", "Sb", "Rh", "Sb", "Sb", "Rh", "Rh", "Sb", "Sb", "Rh", "Si", "Si", "Rh", "Rh", "Rh", "Rh", "Rh", "Rh", "Si", "Rh", "Rh", "Si", "Si", "Si", "Si", "Si", "Si", "Si", "Si", "Si", "Rh", "Rh", "Rh", "Rh", "Si", "Si", "Si", "Si", "Si", "Si", "Si", "Si", "Si", "Si", "Si", "Si", "Si", "Si", "Si", "Si", "Si", "Si", "Si", "Si", "Si", "Si", "Si", "Si", "Si", "Si", "Si", "Si", "Si", "Si", "Si", "Si", "Si", "Si", "Si", "Si", "Si", "Si", "Si", "Si", "Si", "Si", "Si", "Si", "Si", "Si", "Si", "Si", "Si", "Si", "Si", "Si", "Si", "Si", "Si", "Si", "Si", "Si", "Si", "Si", "Si", "Si", "Si", "Si", "Si", "Si", "Si", "Si", "Si", "Si", "Si", "Si", "Si", "Si", "Si", "Si", "Si", "Si", "Si", "Si", "Si", "Si", "Si", "Si", "Si", "Si", "Si", "Si", "Si", "Si", "Si", "Si", "Si", "Si", "Si", "Si", "Rh", "Rh", "Rh", "Si", "Si", "Si", "Si", "Rh", "Si", "Si", "Si", "Si", "Rh", "Si", "Rh", "Rh", "Rh", "Si", "Si", "Si", "Rh", "Rh", "Si", "Rh", "Rh", "Sb", "Si", "Si", "Rh", "Rh", "Sb", "Sb", "Sb", "Sb", "Sb", "Si", "Rh", "Rh", "Rh", "Rh", "Rh", "Rh", "Rh", "Rh", "Rh", "Rh", "Sb", "Sb", "Sb", "Sb", "Sb", "Sb", "Rh", "Rh", "Rh", "Rh", "Rh", "Rh", "Rh", "Rh", "Rh", "Rh", "Rh", "Rh", "Sb", "Sb", "Sb", "Sb", "Sb", "Sb", "Rh", "Rh", "Rh", "Rh", "Rh", "Rh", "Rh", "Rh", "Rh", "Rh", "Rh", "Rh", "Sb", "Sb", "Sb", "Sb", "Sb", "Sb", "Rh", "Rh", "Rh"], "cartesian_positions_angstrom": [[4.487, 6.587, -15.3], [4.421, 1.779, -14.696], [1.247, 12.359, -14.921], [1.789, 3.428, -14.371], [3.776, 12.574, -14.125], [3.418, 8.237, -13.619], [6.719, 3.136, -13.655], [4.14, 4.364, -13.898], [6.753, 6.755, -13.737], [2.105, 10.396, -13.246], [1.642, 6.164, -13.657], [7.283, 10.57, -13.796], [0.824, 1.166, -13.516], [4.86, 10.445, -13.051], [5.482, 1.615, -12.496], [0.452, 4.442, -12.343], [0.442, 8.38, -12.108], [3.109, 1.769, -11.963], [5.335, 8.011, -11.792], [1.25, 12.674, -11.624], [5.735, 5.186, -11.839], [5.162, 12.822, -11.598], [3.242, 11.275, -11.45], [2.849, 4.612, -11.595], [6.856, 2.849, -10.712], [1.833, 6.75, -11.292], [5.275, 10.088, -10.703], [4.56, 3.316, -10.757], [7.141, 0.529, -10.628], [7.058, 6.769, -10.688], [0.899, 10.361, -10.937], [4.083, 6.502, -10.538], [3.201, 13.447, -10.426], [1.604, 2.817, -10.475], [2.918, 9.115, -10.659], [0.718, 5.077, -9.843], [6.942, 11.563, -9.784], [7.047, 8.789, -9.486], [5.832, 3.156, -8.462], [2.215, 9.748, -8.454], [0.126, 6.756, -8.226], [3.693, 13.341, -8.159], [7.591, -0.01, -8.196], [3.989, 6.524, -8.212], [1.951, 3.362, -8.207], [5.808, 10.18, -8.052], [7.62, 4.41, -7.516], [0.289, 11.02, -7.57], [5.82, 7.78, -7.481], [1.785, 1.144, -7.426], [5.671, 1.067, -7.427], [2.105, 7.676, -7.419], [3.967, 4.32, -7.476], [3.8, 11.116, -7.422], [5.77, 7.773, -5.104], [1.923, 7.773, -5.104], [0.0, 11.104, -5.104], [5.77, 1.11, -5.104], [3.846, 11.104, -5.104], [1.923, 1.11, -5.104], [0.0, 4.442, -5.104], [3.846, 4.442, -5.104], [0.0, 8.883, -4.318], [3.846, 8.883, -4.318], [1.923, 12.214, -4.318], [0.0, 2.221, -4.318], [5.77, 12.214, -4.318], [3.846, 2.221, -4.318], [1.923, 5.552, -4.318], [5.77, 5.552, -4.318], [0.0, 8.883, -1.963], [3.846, 8.883, -1.963], [1.923, 12.214, -1.963], [0.0, 2.221, -1.963], [5.77, 12.214, -1.963], [3.846, 2.221, -1.963], [1.923, 5.552, -1.963], [5.77, 5.552, -1.963], [1.923, 9.993, -1.178], [5.77, 9.993, -1.178], [3.846, 13.324, -1.178], [1.923, 3.331, -1.178], [0.0, 0.0, -1.178], [5.77, 3.331, -1.178], [3.846, 6.662, -1.178], [0.0, 6.662, -1.178], [1.923, 9.993, 1.178], [5.77, 9.993, 1.178], [3.846, 13.324, 1.178], [1.923, 3.331, 1.178], [7.693, 13.324, 1.178], [5.77, 3.331, 1.178], [3.846, 6.662, 1.178], [7.693, 6.662, 1.178], [3.846, 11.104, 1.963], [0.0, 11.104, 1.963], [5.77, 1.11, 1.963], [3.846, 4.442, 1.963], [1.923, 1.11, 1.963], [0.0, 4.442, 1.963], [5.77, 7.773, 1.963], [1.923, 7.773, 1.963], [3.846, 11.104, 4.318], [7.693, 11.104, 4.318], [5.77, 1.11, 4.318], [3.846, 4.442, 4.318], [1.923, 1.11, 4.318], [7.693, 4.442, 4.318], [5.77, 7.773, 4.318], [1.923, 7.773, 4.318], [5.77, 12.214, 5.104], [1.923, 12.214, 5.104], [0.0, 2.221, 5.104], [5.77, 5.552, 5.104], [3.846, 2.221, 5.104], [1.923, 5.552, 5.104], [0.0, 8.883, 5.104], [3.846, 8.883, 5.104], [7.65, 2.193, 7.419], [3.912, 2.242, 7.424], [5.756, 12.222, 7.452], [3.895, 8.916, 7.443], [0.032, 8.898, 7.455], [1.902, 12.173, 7.486], [5.803, 5.418, 7.491], [1.876, 5.496, 7.542], [7.686, 13.333, 8.208], [3.804, 0.013, 8.184], [3.875, 6.61, 8.135], [1.902, 3.228, 8.152], [5.856, 10.03, 8.296], [1.972, 9.968, 8.303], [7.534, 6.755, 8.389], [5.801, 3.227, 8.444], [3.039, 2.175, 10.011], [4.348, 8.551, 9.819], [1.818, 6.308, 9.902], [4.612, 0.272, 10.368], [7.052, 0.34, 10.439], [6.433, 7.392, 10.419], [4.198, 6.295, 10.493], [5.719, 2.401, 10.648], [1.784, 4.082, 10.623], [2.005, 10.042, 10.696], [6.128, 10.058, 10.732], [1.788, 0.773, 11.349], [0.814, 11.915, 11.458], [7.523, 3.392, 11.655], [0.268, 8.648, 11.821], [5.96, 5.21, 11.587], [5.727, 12.181, 11.815], [3.992, 3.49, 11.805], [0.417, 6.201, 11.874], [2.709, 7.973, 11.799], [4.023, 9.954, 12.12], [2.796, 5.56, 12.316], [3.071, 12.053, 12.338], [3.907, 1.014, 12.535], [7.521, 1.192, 12.657], [5.976, 8.936, 13.539], [1.873, 1.579, 13.9], [5.152, 12.607, 14.094], [3.683, 7.885, 14.001], [3.444, 3.427, 14.056], [5.067, 5.693, 14.083], [0.462, 12.103, 14.016], [5.793, 2.326, 14.389], [1.317, 4.823, 14.66], [1.19, 8.596, 14.498], [3.524, 10.427, 14.375], [2.909, 12.886, 14.677], [6.621, 13.444, 15.62], [6.64, 4.447, 15.71], [6.767, 9.082, 15.921], [2.177, 2.049, 16.131], [2.122, 6.786, 16.102], [1.724, 10.785, 15.923], [4.955, 2.388, 16.912], [4.955, 6.864, 16.592], [4.712, 11.249, 16.187], [7.523, 2.217, 17.18], [7.452, 6.724, 17.181], [7.189, 11.283, 17.296], [3.603, 13.44, 17.309], [3.682, 4.61, 17.232], [3.583, 9.014, 17.238], [1.073, 13.31, 17.843], [1.135, 4.441, 17.589], [1.053, 8.915, 17.866], [5.927, 13.492, 18.5], [6.013, 4.672, 18.523], [5.843, 9.251, 18.526], [2.826, 2.418, 18.891], [2.661, 6.621, 18.81], [2.804, 11.196, 18.687], [7.684, 2.503, 19.734], [7.598, 6.976, 19.804], [7.612, 11.481, 19.873], [5.158, 2.429, 20.068], [5.065, 6.826, 19.66], [5.023, 11.265, 20.064], [1.282, 13.66, 20.388], [1.298, 4.684, 20.229], [1.148, 9.218, 20.364], [3.828, 13.504, 20.436], [3.859, 4.629, 20.554], [3.688, 8.95, 20.33], [6.616, 13.77, 21.54], [6.636, 4.757, 21.361], [6.399, 9.33, 21.414], [2.186, 2.464, 21.774], [2.129, 6.879, 21.58], [2.233, 11.393, 21.634], [5.09, 2.847, 22.726], [4.848, 7.013, 22.202], [4.919, 11.636, 22.728], [7.617, 2.32, 23.146], [7.41, 6.997, 22.682], [7.51, 11.439, 22.727], [3.749, 13.915, 23.004], [3.506, 4.916, 23.101], [3.736, 9.206, 22.925], [1.239, 13.427, 23.522], [0.969, 4.695, 23.319], [1.081, 9.187, 23.082]]}}], "notes_on_the_results": {"notes": ["in its cell the two crystals have mixed, so the interface isn't abrupt: the barrier there is that of the mixed layer found, and not of the contact's own crystal and face, and the interface energy includes the heat of that reaction, as far as this thin cell and short search let it go", "the search could add or remove atoms at the chemical potentials given, as if from a reservoir, and the interface energy includes what that gained; had the two crystals been their only source, with pure elements left over, the same cells would give −0.55 J/m², or less if those elements reacted in turn"]}, "run_times": ["structure search with the learned potential PET-MAD (225 atoms): 1,080 s on 16 vCPUs (AMD EPYC).", "r²SCAN relaxation in our DFT code (225 atoms): 591 s on 16 vCPUs (Intel Xeon).", "r²SCAN single point in our DFT code (225 atoms): 687 s on 60 vCPUs (Intel Xeon)."]}